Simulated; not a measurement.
{"molecule": "MoO2Cl2", "what": "How dichlorodioxomolybdenum ionises, takes up an electron and breaks into ions, in the gas", "formula": "Cl2MoO2", "about": "Each species is calculated as one molecule in vacuum, in its lowest form found. Molecules are chosen to fill series, and some have never been made.", "series": ["The ions of MO2Cl2, in the gas", "The ions of MoO2X2, in the gas", "The ions of MoOₙCl2, in the gas", "The ions of MoO2Clₙ, in the gas", "Ions by the loss of O from MO2Cl2, in the gas", "Ions by the loss of O from MoO2X2, in the gas", "Ions by the loss of O from MoO2Clₙ, in the gas", "Ions by the loss of Cl from MO2Cl2, in the gas", "Ions by the loss of X from MoO2X2, in the gas", "Ions by the loss of Cl from MoOₙCl2, in the gas"], "method": {"program": "PySCF 2.15.1, with density fitting. Our own code converges most of its orbitals, by direct minimisation, moves the atoms, and does some of its sums in a faster order.", "structures": "Relaxed in ωB97X-D3(BJ) and def2-TZVP (def2-SVP on C and H past 12 atoms), with core potentials beyond Kr, and with diffuse s and p functions for an anion. Differences of its forces gave the harmonic vibrations. Hirshfeld's charges and spins rest on spherical, spin-restricted Hartree–Fock atoms in their ground configurations, with fractional fillings.", "search": "A neutral's shapes, conformers and spins were searched with the learned potential OrbMol-v2, and then with DFT. Each ion was relaxed in its likely spins, first in def2-SVP, from the neutral's structure, from forms that the potential proposed and, with up to 8 atoms, from stretched and bent ones. It's the lowest form that any start reached, even if its bonds changed. Other isomers weren't searched for, and may lie lower.", "energies": "Differences of single points on those structures, with all electrons and scalar relativity (X2C), in x2c-TZVPPall with diffuse s, p and d functions (on H, x2c-TZVPall with a diffuse s). Each electronic state is the lowest found in ωB97X-D3(BJ), and the other methods start from it. Open shells are unrestricted, and so is a singlet where that was found to lower it. The main method is ωB97M-V, whose VV10 term is added after convergence, and B2GP-PLYP is a double hybrid. Each species has the spin that is lowest in ωB97M-V, unless all three other functionals put another lower. PBE0, and r²SCAN more so, tend to spread a hole or an extra electron too widely, which makes such ions too stable. An anion counts only if it holds its electron, in ωB97M-V and at its own structure, since the energy of one that doesn't depends on the basis.", "CCSD(T)": "On BHandHLYP's determinant of the same state, in x2c-QZVPPall with diffuse s to f functions (on H, x2c-TZVPPall with diffuse s and p). The empty orbitals are cut to the natural ones with fillings over about 10⁻⁴, and MP2 adds the rest. The valence is correlated, with the outer core of groups 1 to 12 and the filled d shell of groups 13 and 14. It isn't extrapolated to a complete basis.", "shared_terms": "Every method's value includes the same spin–orbit shift, from two-component X2C with Boettger's screening, in a split-valence basis, with 30% exact and 70% non-collinear Slater exchange, whose spin part is scaled where a transition metal's spin would otherwise change. In tests that scaling itself lowered a state by up to 0.14 eV (2% of an ionisation energy), and which states had it isn't recorded. The shift can also miss much of a degenerate level's lowering, which matters most in small radicals of heavy metals. Adiabatic values and thresholds are for 0 K, with the same unscaled zero-point energies. Vertical ones have none. An affinity is positive where the anion lies below the neutral.", "neutrals_whose_search_was_refined_in_PBE0-D3(BJ)_in_dft": ["MoO2Cl2", "MoOCl2", "MoO2Cl"]}, "checks_against_measurements": ["On 24 measured vertical ionisation energies of transition metals' compounds (d⁰ and d¹⁰ halides and oxides, metallocenes and two carbonyls), ωB97M-V is off by a mean of 0.22 eV (2.3%), which passes the limit of 5% that was set beforehand, as do its trends. It had no case like this one, so this counts as unchecked.", "On 23 measured adiabatic ionisation energies of transition metals' compounds (small oxides, carbonyls, Cp compounds and three monofluorides), ωB97M-V is off by a mean of 0.22 eV (2.9%), which passes the limit of 5% that was set beforehand, as do its trends. It had no case like this one, so this counts as unchecked.", "On 36 measured adiabatic electron affinities of transition metals' compounds (mostly oxides and carbonyls, with only two halides), ωB97M-V is off by a mean of 0.20 eV (9.8%), which passes the limit of 12% that was set beforehand, as do its trends. It had no case like this one, so this counts as unchecked.", "On 14 measured vertical detachment energies (two thirds of them of metal halides' closed-shell anions), ωB97M-V is off by a mean of 0.13 eV (2.7%), but that is too few to judge. It gave no value for 1 more. Its mean signed error is -2.0%, and its largest is 0.22 eV. Its differences between related molecules are 17% off, and 5 of the 5 that are clearly not zero have the right sign. The other methods' mean errors are PBE0-D3(BJ) 11.1% on 14, r²SCAN-D4 15.0% on 14, B2GP-PLYP-D3(BJ) 5.4% on 14, CCSD(T) 1.2% on 14.", "On 16 measured thresholds of dissociative ionisation (of halomethanes, three hydrides and three carbonyls), ωB97M-V is off by a mean of 0.25 eV (2.1%), which passes the limit of 3% that was set beforehand, as do its trends. It had no case like this one, so this counts as unchecked.", "Vertical affinities and the other thresholds have no check of their own."], "check_of_the_search": "120 of these molecules, of up to 25 atoms, were drawn at random and calculated again from other starts, with twice the search. Of 63 main-group ones, 59 kept their ionisation energies and adiabatic affinity within 0.05 eV (about 0.5% of an ionisation energy), and in 1 a value changed by over 0.2 eV or only one search found the ion. Of 57 with a transition metal, 54 kept their ionisation energies and adiabatic affinity within 0.05 eV (about 0.5% of an ionisation energy), and in none a value changed by over 0.2 eV or only one search found the ion.", "check_in_a_second_code": "Psi4 1.11 repeated ωB97M-V's single points for 56 small molecules drawn at random, from its own first guess and with no search for the electronic state. Of 99 adiabatic ionisation energies and affinities, 88 agree within 0.02 eV (about 0.2% of an ionisation energy, or 1% of an affinity), and 9 differ by over 0.1 eV. In 8 of those Psi4's total energies are the higher, as they would be if it stopped in a higher state. The median difference is 0.3 meV. ", "doubts": ["Some of these results are doubtful; see the notes after them."], "ionisation": {"vertical_ionisation_energy": {"eV": {"ωB97M-V": 12.05, "PBE0-D3(BJ)": 11.82, "r²SCAN-D4": 11.64, "B2GP-PLYP-D3(BJ)": 12.54, "CCSD(T)": 12.18}, "agreement": "They agree on its sign, and span 0.90 eV (7% of ωB97M-V's).", "of_which_eV": {"spin–orbit": 0.0}}, "adiabatic_ionisation_energy": {"eV": {"ωB97M-V": 11.66, "PBE0-D3(BJ)": 11.48, "r²SCAN-D4": 11.37, "B2GP-PLYP-D3(BJ)": 11.96, "CCSD(T)": 11.8}, "agreement": "They agree on its sign, and span 0.59 eV (5% of ωB97M-V's).", "of_which_eV": {"zero-point": -0.03, "spin–orbit": 0.0}}, "the_ion's_relaxation_from_the_neutral's_structure_in_ωB97M-V_eV": -0.36, "the_orbital_that_is_emptied_in_ωB97M-V": {"percent_on": {"O 2p": 96}, "rms_radius_Å": 1.6, "without_that_electron_it_is_a": "doublet"}}, "attachment": {"vertical_electron_affinity": {"eV": {"ωB97M-V": 2.1, "PBE0-D3(BJ)": 1.95, "r²SCAN-D4": 1.67, "B2GP-PLYP-D3(BJ)": 1.61, "CCSD(T)": 1.81}, "agreement": "They agree on its sign, and span 0.49 eV (23% of ωB97M-V's).", "of_which_eV": {"spin–orbit": 0.0}}, "adiabatic_electron_affinity": {"eV": {"ωB97M-V": 2.79, "PBE0-D3(BJ)": 2.6, "r²SCAN-D4": 2.4, "B2GP-PLYP-D3(BJ)": 2.38, "CCSD(T)": 2.57}, "agreement": "They agree on its sign, and span 0.41 eV (15% of ωB97M-V's).", "of_which_eV": {"zero-point": 0.04, "spin–orbit": 0.0}}, "anion's_vertical_detachment_energy": {"eV": {"ωB97M-V": 3.31, "PBE0-D3(BJ)": 3.11, "r²SCAN-D4": 2.81, "B2GP-PLYP-D3(BJ)": 2.72, "CCSD(T)": 2.97}, "agreement": "They agree on its sign, and span 0.59 eV (18% of ωB97M-V's).", "of_which_eV": {"spin–orbit": 0.0}}, "the_ion's_relaxation_from_the_neutral's_structure_in_ωB97M-V_eV": -0.65, "the_extra_electron's_orbital_in_the_relaxed_anion_in_ωB97M-V": {"percent_on": {"Mo 4d": 60, "Cl 3p": 17, "O 2p": 17, "beyond the free atoms' filled and partly filled shells": 5}, "rms_radius_Å": 1.6, "without_that_electron_it_is_a": "singlet"}}, "breaking": {"a_threshold_is": "The least energy that an electron has to bring, for two parts at rest in their lowest forms. An ion can appear later than that, since no barrier or rate of breaking is calculated, and attachment happens only at the molecule's resonances, which aren't calculated either. A negative threshold means that the step gives out energy. To break a bond into neutrals or an ion pair, an electron usually has to excite the molecule first, which can take several eV more than the energy given. Only the breaks that are listed were calculated, and another, such as one within a ligand or the loss of H2 or HX, may need less.", "breaks": [{"parts": [{"species": "MoOCl2", "name": "dichlorooxomolybdenum", "spins": {"MoOCl2": "triplet", "MoOCl2⁺": "doublet", "MoOCl2⁻": "doublet"}, "in_ωB97M-V_eV": {"adiabatic ionisation energy": 9.34, "adiabatic electron affinity": 2.21}}, {"species": "O", "name": "oxygen atom", "spins": {"O": "triplet", "O⁺": "quartet", "O⁻": "doublet"}, "in_ωB97M-V_eV": {"adiabatic ionisation energy": 13.79, "adiabatic electron affinity": 1.47}}], "thresholds": [{"bond dissociation energy at 0 K": "MoO2Cl2 → MoOCl2 + O", "eV": {"ωB97M-V": 5.75, "PBE0-D3(BJ)": 5.85, "r²SCAN-D4": 6.4, "B2GP-PLYP-D3(BJ)": 6.41, "CCSD(T)": 6.17}, "agreement": "They agree on its sign, and span 0.66 eV (11% of ωB97M-V's).", "of_which_eV": {"zero-point": -0.12, "spin–orbit": 0.0}}, {"dissociative ionisation": "e⁻ + MoO2Cl2 → MoOCl2⁺ + O + 2 e⁻", "eV": {"ωB97M-V": 15.09, "PBE0-D3(BJ)": 15.06, "r²SCAN-D4": 15.37, "B2GP-PLYP-D3(BJ)": 15.42, "CCSD(T)": 15.37}, "agreement": "They agree on its sign, and span 0.36 eV (2% of ωB97M-V's).", "of_which_eV": {"zero-point": -0.1, "spin–orbit": 0.0}, "dissociation_energy_of_MoO2Cl2⁺_into_these_in_ωB97M-V_eV": 3.42}, {"dissociative ionisation": "e⁻ + MoO2Cl2 → MoOCl2 + O⁺ + 2 e⁻", "eV": {"ωB97M-V": 19.53, "PBE0-D3(BJ)": 19.68, "r²SCAN-D4": 20.09, "B2GP-PLYP-D3(BJ)": 20.06, "CCSD(T)": 19.67}, "agreement": "They agree on its sign, and span 0.56 eV (3% of ωB97M-V's).", "of_which_eV": {"zero-point": -0.12, "spin–orbit": 0.0}, "dissociation_energy_of_MoO2Cl2⁺_into_these_in_ωB97M-V_eV": 7.87}, {"dissociative attachment": "e⁻ + MoO2Cl2 → MoOCl2⁻ + O", "eV": {"ωB97M-V": 3.54, "PBE0-D3(BJ)": 3.89, "r²SCAN-D4": 4.49, "B2GP-PLYP-D3(BJ)": 4.33, "CCSD(T)": 4.02}, "agreement": "They agree on its sign, and span 0.95 eV (27% of ωB97M-V's).", "of_which_eV": {"zero-point": -0.13, "spin–orbit": -0.02}, "dissociation_energy_of_MoO2Cl2⁻_into_these_in_ωB97M-V_eV": 6.33}, {"dissociative attachment": "e⁻ + MoO2Cl2 → MoOCl2 + O⁻", "eV": {"ωB97M-V": 4.28, "PBE0-D3(BJ)": 4.49, "r²SCAN-D4": 4.91, "B2GP-PLYP-D3(BJ)": 5.03, "CCSD(T)": 4.78}, "agreement": "They agree on its sign, and span 0.75 eV (18% of ωB97M-V's).", "of_which_eV": {"zero-point": -0.12, "spin–orbit": 0.0}, "dissociation_energy_of_MoO2Cl2⁻_into_these_in_ωB97M-V_eV": 7.06}, {"ion pair": "e⁻ + MoO2Cl2 → MoOCl2⁺ + O⁻ + e⁻", "eV": {"ωB97M-V": 13.62, "PBE0-D3(BJ)": 13.69, "r²SCAN-D4": 13.88, "B2GP-PLYP-D3(BJ)": 14.05, "CCSD(T)": 13.97}, "agreement": "They agree on its sign, and span 0.43 eV (3% of ωB97M-V's).", "of_which_eV": {"zero-point": -0.1, "spin–orbit": 0.0}}]}, {"parts": [{"species": "MoO2Cl", "name": "chlorodioxomolybdenum", "spins": {"MoO2Cl": "doublet", "MoO2Cl⁺": "singlet", "MoO2Cl⁻": "triplet"}, "in_ωB97M-V_eV": {"adiabatic ionisation energy": 9.43, "adiabatic electron affinity": 2.57}}, {"species": "Cl", "name": "chlorine atom", "spins": {"Cl": "doublet", "Cl⁺": "triplet", "Cl⁻": "singlet"}, "in_ωB97M-V_eV": {"adiabatic ionisation energy": 12.99, "adiabatic electron affinity": 3.59}}], "thresholds": [{"bond dissociation energy at 0 K": "MoO2Cl2 → MoO2Cl + Cl", "eV": {"ωB97M-V": 4.1, "PBE0-D3(BJ)": 4.21, "r²SCAN-D4": 4.38, "B2GP-PLYP-D3(BJ)": 4.36, "CCSD(T)": 4.19}, "agreement": "They agree on its sign, and span 0.28 eV (7% of ωB97M-V's).", "of_which_eV": {"zero-point": -0.07, "spin–orbit": -0.04}}, {"dissociative ionisation": "e⁻ + MoO2Cl2 → MoO2Cl⁺ + Cl + 2 e⁻", "eV": {"ωB97M-V": 13.54, "PBE0-D3(BJ)": 13.56, "r²SCAN-D4": 13.61, "B2GP-PLYP-D3(BJ)": 13.42, "CCSD(T)": 13.48}, "agreement": "They agree on its sign, and span 0.19 eV (1% of ωB97M-V's).", "of_which_eV": {"zero-point": -0.04, "spin–orbit": -0.04}, "dissociation_energy_of_MoO2Cl2⁺_into_these_in_ωB97M-V_eV": 1.87}, {"dissociative ionisation": "e⁻ + MoO2Cl2 → MoO2Cl + Cl⁺ + 2 e⁻", "eV": {"ωB97M-V": 17.09, "PBE0-D3(BJ)": 17.18, "r²SCAN-D4": 17.41, "B2GP-PLYP-D3(BJ)": 17.25, "CCSD(T)": 17.09}, "agreement": "They agree on its sign, and span 0.32 eV (2% of ωB97M-V's).", "of_which_eV": {"zero-point": -0.07, "spin–orbit": -0.02}, "dissociation_energy_of_MoO2Cl2⁺_into_these_in_ωB97M-V_eV": 5.42}, {"dissociative attachment": "e⁻ + MoO2Cl2 → MoO2Cl⁻ + Cl", "eV": {"ωB97M-V": 1.54, "PBE0-D3(BJ)": 1.74, "r²SCAN-D4": 2.06, "B2GP-PLYP-D3(BJ)": 2.08, "CCSD(T)": 1.79}, "agreement": "They agree on its sign, and span 0.54 eV (35% of ωB97M-V's).", "of_which_eV": {"zero-point": -0.09, "spin–orbit": -0.04}, "dissociation_energy_of_MoO2Cl2⁻_into_these_in_ωB97M-V_eV": 4.32}, {"dissociative attachment": "e⁻ + MoO2Cl2 → MoO2Cl + Cl⁻", "eV": {"ωB97M-V": 0.52, "PBE0-D3(BJ)": 0.69, "r²SCAN-D4": 0.81, "B2GP-PLYP-D3(BJ)": 0.85, "CCSD(T)": 0.67}, "agreement": "They agree on its sign, and span 0.33 eV (63% of ωB97M-V's).", "of_which_eV": {"zero-point": -0.07, "spin–orbit": 0.0}, "dissociation_energy_of_MoO2Cl2⁻_into_these_in_ωB97M-V_eV": 3.3}, {"ion pair": "e⁻ + MoO2Cl2 → MoO2Cl⁺ + Cl⁻ + e⁻", "eV": {"ωB97M-V": 9.95, "PBE0-D3(BJ)": 10.04, "r²SCAN-D4": 10.04, "B2GP-PLYP-D3(BJ)": 9.92, "CCSD(T)": 9.96}, "agreement": "They agree on its sign, and span 0.12 eV (1% of ωB97M-V's).", "of_which_eV": {"zero-point": -0.04, "spin–orbit": 0.0}}]}], "notes": ["In ωB97M-V the lowest dissociative ionisation here is e⁻ + MoO2Cl2 → MoO2Cl⁺ + Cl + 2 e⁻, at 13.54 eV. It's the lowest in the other methods too.", "In ωB97M-V the lowest dissociative attachment here is e⁻ + MoO2Cl2 → MoO2Cl + Cl⁻, at 0.52 eV. It's the lowest in the other methods too."]}, "structures": [{"species": "MoO2Cl2", "spin": "singlet", "in_ωB97X-D3(BJ)": {"parts": [{"part": "Mo", "count": 1, "Hirshfeld_charge_e": 0.89}, {"part": "O", "count": 2, "distances_Å": {"Mo–O": 1.656}, "Hirshfeld_charge_e": -0.3}, {"part": "Cl", "count": 2, "distances_Å": {"Mo–Cl": 2.243}, "Hirshfeld_charge_e": -0.15}], "angles_degrees": {"Cl–Mo–Cl": [112], "Cl–Mo–O": [109, 110], "O–Mo–O": [107]}, "zero_point_energy_eV": 0.263, "harmonic_wavenumbers_cm⁻¹": "121 184 216 248 358 460 473 1074 1113", "atoms_Å": "Mo 0.000 0.000 0.000; O -0.266 -1.161 -1.150; O -1.478 0.650 0.367; Cl 0.883 -0.943 1.833; Cl 1.341 1.590 -0.838"}}, {"species": "MoO2Cl2⁺", "spin": "doublet", "⟨S²⟩_in_ωB97M-V": 0.78, "starts_relaxed": {"by the learned potential": 22, "by DFT": 9}, "in_ωB97X-D3(BJ)": {"parts": [{"part": "Mo", "count": 1, "Hirshfeld_charge_e": 1.02, "Hirshfeld_spin": -0.12}, {"part": "O", "count": 1, "distances_Å": {"Mo–O": 1.637}, "Hirshfeld_charge_e": -0.12, "Hirshfeld_spin": 0.25}, {"part": "O", "count": 1, "distances_Å": {"Mo–O": 1.803}, "Hirshfeld_charge_e": -0.03, "Hirshfeld_spin": 0.89}, {"part": "Cl", "count": 2, "distances_Å": {"Mo–Cl": 2.165}, "Hirshfeld_charge_e": 0.06, "Hirshfeld_spin": -0.01}], "angles_degrees": {"Cl–Mo–Cl": [112], "Cl–Mo–O": [110, 111, 112], "O–Mo–O": [101]}, "zero_point_energy_eV": 0.233, "harmonic_wavenumbers_cm⁻¹": "133 172 190 237 254 494 540 662 1071", "atoms_Å": "Mo 0.000 0.000 0.000; O -0.304 -1.127 -1.147; O -1.663 0.615 0.331; Cl 0.861 -0.943 1.749; Cl 1.272 1.552 -0.813"}}, {"species": "MoO2Cl2⁻", "spin": "doublet", "⟨S²⟩_in_ωB97M-V": 0.75, "starts_relaxed": {"by the learned potential": 22, "by DFT": 9}, "in_ωB97X-D3(BJ)": {"parts": [{"part": "Mo", "count": 1, "Hirshfeld_charge_e": 0.64, "Hirshfeld_spin": 0.79}, {"part": "O", "count": 2, "distances_Å": {"Mo–O": 1.7}, "Hirshfeld_charge_e": -0.46, "Hirshfeld_spin": 0.03}, {"part": "Cl", "count": 2, "distances_Å": {"Mo–Cl": 2.354}, "Hirshfeld_charge_e": -0.37, "Hirshfeld_spin": 0.07}], "angles_degrees": {"Cl–Mo–Cl": [95], "Cl–Mo–O": [111], "O–Mo–O": [117]}, "zero_point_energy_eV": 0.228, "harmonic_wavenumbers_cm⁻¹": "112 148 175 188 294 371 404 964 1026", "atoms_Å": "Mo 0.000 0.000 0.000; O -0.226 -1.220 -1.161; O -1.392 0.822 0.525; Cl 1.229 -0.814 1.835; Cl 1.651 1.525 -0.700"}}], "notes_on_the_results": {"doubts": ["ωB97M-V is 0.50 eV from CCSD(T) for e⁻ + MoO2Cl2 → MoOCl2 + O⁻ (and over 0.35 eV for 3 more thresholds), so the main value is unsure.", "CCSD(T) is unsure, since its triples move it by 0.91 eV for e⁻ + MoO2Cl2 → MoOCl2 + O⁺ + 2 e⁻ (and over 0.6 eV for 3 more thresholds).", "The singlet of MoO2Cl⁻ lies too close to its triplet to be sure of its spin.", "In the reference determinant of B2GP-PLYP-D3(BJ), MoO2Cl2⁺ at the neutral's structure is a mixture of spins (⟨S²⟩ is 0.96, against 0.75 for a pure doublet), which makes B2GP-PLYP-D3(BJ) less sure."]}, "run_times": ["ωB97X-D3(BJ) relaxations of a neutral species, with its vibrations, and its single points in four functionals and with spin–orbit coupling, and its ions at that structure, its Hartree–Fock orbitals and its dipole in small fields, in PySCF, 5 runs (1 to 5 atoms): 20 to 1,167 s each on 4 vCPUs (AMD EPYC).", "CCSD(T) in a quadruple-zeta basis, in PySCF, 18 runs (4 to 5 atoms): 62 to 2,159 s each on 16 vCPUs (AMD EPYC, Intel Xeon).", "search over the ions' shapes, conformers and spins, with the learned potential OrbMol-v2, 3 runs (4 to 5 atoms): 21 to 30 s each on 4 vCPUs (AMD EPYC).", "ωB97X-D3(BJ) relaxations of a cation, with its vibrations, and its single points in four functionals and with spin–orbit coupling, in PySCF, 5 runs (1 to 5 atoms): 7 to 1,059 s each on 4 vCPUs (AMD EPYC).", "ωB97X-D3(BJ) relaxations of an anion, with its vibrations, and its single points in four functionals and with spin–orbit coupling, in PySCF, 5 runs (1 to 5 atoms): 10 to 1,063 s each on 4 vCPUs (AMD EPYC).", "CCSD(T) in a quadruple-zeta basis, in PySCF, 6 runs (1 atoms): 5 to 10 s each on 4 vCPUs (AMD EPYC)."]}